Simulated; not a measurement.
{"formula": "C5H10Cl2O2", "space_group": "Cc", "property": "effective masses", "method": {"name": "r²SCAN+rVV10 without spin–orbit coupling or phonons, as the bare bands' conductivity masses, averaged over each edge's carriers at 300 K", "program": "The DFT code and BoltzTraP2 26.3.1"}, "notes": ["A carrier's mass is the harmonic mean over directions.", "The distance to the next band is the least at one k-point, among the states within 0.1 eV of the edge.", "Coordinates of k are in the reciprocal axes of the conventional cell.", "The remaining notes are on the crystal's structure and ground state.", "In a crystal of molecules, the gap in r²SCAN+rVV10 was typically 35 to 45% narrower than by G₀W₀ in our tests."], "caution": "Some of these results are doubtful; see the notes after them.", "structure": {"cell": {"a": 6.068, "b": 18.965, "c": 6.356, "beta": 98.61}, "sites": [["C", "4a", 0, 0.0746, 0], ["C", "4a", 0.0008, 0.2017, 0.1127], ["C", "4a", 0.1442, 0.1367, 0.0881], ["C", "4a", 0.2621, 0.1168, 0.3102], ["C", "4a", 0.315, 0.1557, 0.9428], ["H", "4a", 0.1015, 0.0282, -0.017], ["H", "4a", 0.1094, 0.2462, 0.1685], ["H", "4a", 0.1428, 0.1013, 0.4137], ["H", "4a", 0.1973, 0.3057, 0.6824], ["H", "4a", 0.228, 0.1733, 0.7884], ["H", "4a", 0.3613, 0.1611, 0.3808], ["H", "4a", 0.3757, 0.4376, 0.6019], ["H", "4a", 0.4143, 0.1093, 0.9164], ["H", "4a", 0.4081, 0.2847, 0.4566], ["H", "4a", 0.4198, 0.2536, 0.9505], ["O", "4a", 0.3504, 0.3107, 0.7607], ["O", "4a", 0.4591, 0.2103, 1.0356], ["Cl", "4a", 0.3463, 0.4084, 0.239], ["Cl", "4a", 0.4531, 0.0445, 0.3047]], "relaxed_in": "r²SCAN+rVV10", "starting_structure": "a measured one from the Crystallography Open Database"}, "values": {"electron_mass_mₑ": 2.0, "electron_masses_by_direction_mₑ": {"along [101]": 0.78, "at 2° from [10−1]": 7.0, "along b": 13}, "electron_density_of_states_mass_mₑ": 6.6, "effective_density_of_conduction_states_at_300_K_per_cm3": 4.2e+20, "conduction_bottom_at": "near k = (0.25, 0.08, 0.23)", "distance_to_the_next_conduction_band_eV": 0.0, "hole_mass_mₑ": 13, "hole_masses_by_direction_mₑ": {"at 8° from [10−1]": 6.7, "along b": 19, "at 5° from [101]": 38}, "hole_density_of_states_mass_mₑ": 16, "effective_density_of_valence_states_at_300_K_per_cm3": 1.6e+21, "valence_top_at": "zone-boundary point k = (0, 1, 0)", "distance_to_the_next_valence_band_eV": 0.0}, "ground_state": {"method": "r²SCAN+rVV10", "program": "dft", "energy_above_hull_meV_per_atom": 173, "magnetic_order": "none"}, "notes_on_the_results": {"notes": ["A check of the slopes at some points suggests that the interpolation makes the holes about 8% too heavy.", "The remaining notes are on the crystal's structure and ground state.", "Its volume ends 6% smaller than in the measured structure from which it began. The calculation leaves out thermal and zero-point expansion."], "on_the_method": {"known_error": "We have no test on crystals of molecules or on bands as narrow as its holes', whose masses depend strongly on the functional, and whose real carriers often hop as small polarons."}}, "run_times": {"this_property": ["r²SCAN+rVV10 single point with band energies, 6 runs (38 atoms, 36 k-points): from 8 s (bands at 1 k-point) to 42 s (bands at 320 k-points) on 16 vCPUs (AMD EPYC), summing to 2.5 min.", "BoltzTraP2, band interpolation and Boltzmann transport (38 atoms, 10 bands, 572 irreducible k-points): 9 s on 4 vCPUs (AMD EPYC).", "Together these used 41 vCPU-minutes."]}}